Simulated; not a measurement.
{"formula": "Sc2Pt2Sn", "space_group": "C2/c", "property": "plasma frequency and Fermi velocity", "method": {"name": "r²SCAN", "program": "The DFT code and BoltzTraP2 26.3.1", "known_error": "In our tests on 28 metals, its plasma frequencies missed the measured ones by 13% in the median and were mostly too high, most of all in the magnets Fe and FeSn, at 1.7 and 2.6 times the measured."}, "notes": ["BoltzTraP2 interpolated the bands from 2341 irreducible k-points. The sums over the Fermi surface are at 300 K, without spin–orbit coupling. The plasma frequency is Drude's, unscreened. All electrons are taken to have one mean free path λ, which isn't calculated. Correlations that make electrons heavier are left out."], "caution": "The crystal's structure or ground state is in some doubt; see the notes after the results.", "structure": {"cell": {"a": 9.777, "b": 5.254, "c": 7.858, "beta": 107.64}, "sites": [["Sc", "8f", 0.1584, 0.1632, 0.1526], ["Pt", "8f", 0.1316, 0.3663, 0.4957], ["Sn", "4e", 0, 0.7237, 0.25]], "relaxed_in": "r²SCAN", "starting_structure": "a calculated one from the Alexandria database"}, "values": {"plasma_frequency_eV": 2.7, "rms_fermi_velocity_1e5_m_per_s": 3.3, "resistivity_times_mean_free_path_1e-16_ohm_m2": 24.3, "lowest_plasma_frequency_eV": 1.97, "highest_plasma_frequency_eV": 3.22, "resistivity_times_mean_free_path_along_best_axis_1e-16_ohm_m2": 18.4, "resistivity_times_mean_free_path_along_worst_axis_1e-16_ohm_m2": 38.3}, "ground_state": {"method": "r²SCAN", "program": "dft", "energy_above_hull_meV_per_atom": 113, "magnetic_order": "none"}, "notes_on_the_results": {"notes": ["The plasma frequency is 3.22 eV at 6° from the normal to the ab plane, 2.77 along b and 1.97 at 6° from a, with a root mean square of 2.70. On their own k-mesh, these sums have 0.49 states per eV and atom at the Fermi level.", "The resistivity times λ is 18.4 × 10⁻¹⁶ Ω m² at 6° from the normal to the ab plane, 23.1 along b and 38.3 at 6° from a, with a harmonic mean of 24.3.", "The remaining notes are on the crystal's structure and ground state.", "Another structure of this formula, one built by analogy with a form of Sc₂Ni₂Sn, in space group P4/mbm, lies 79 meV per atom below the crystal."]}, "run_times": {"this_property": ["r²SCAN single point with band energies, 8 runs (10 atoms, 240 k-points): from 12 s (bands at 320 k-points) to 53 s (bands at 1,171 k-points) on 16 vCPUs, summing to 3.9 min.", "BoltzTraP2, band interpolation and Boltzmann transport, 4 runs (10 atoms, 7 bands): from 4 s (115 irreducible k-points) to 36 s (2,341 irreducible k-points) on 4 vCPUs (AMD EPYC), summing to 51 s.", "Together these used 66 vCPU-minutes."]}}